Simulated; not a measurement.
{"formula": "WCrIr2", "space_group": "I4/mmm", "property": "electric field gradients and quadrupole couplings", "method": {"name": "r²SCAN", "program": "dft", "known_error": "These runs use the DFT code's usual PAW data, as the ground state did."}, "notes": ["The gradients are for atoms at rest. Vzz is the tensor's principal value of largest size. A coupling is the size of eQVzz/h, for the isotope's tabulated quadrupole moment Q (Stone, IAEA, INDC(NDS)-0833, 2021).", "Spin–orbit coupling is left out, which can move the gradients at and beside W and Ir. In our tests it moved some heavy elements' by next to nothing, and Bi's in Bi₂Se₃ by over half.", "We haven't compared a gradient at W with measurement, so the known error doesn't cover it.", "The gradients are those of the magnetic state, whose order, uneven filling of the orbitals or slight distortion can give a site a gradient or an asymmetry that the structure's symmetry forbids. Where it makes a site's atoms differ, the largest is given. An NQR line leaves out the hyperfine field of that order, which would split it.", "The remaining notes are on the crystal's structure and ground state.", "r²SCAN puts the magnetic metals Cr, Fe and Co too low in energy beside many of their compounds, so one that has been made can seem unstable, most of all where that element is among its competing phases.", "r²SCAN can give a metal moments that are too large, or that the real one lacks, and can choose the wrong order."], "caution": "Some of these results are doubtful; see the notes after them.", "structure": {"cell": {"a": 3.87, "c": 7.573}, "sites": [["W", "2a", 0, 0, 0], ["Cr", "2b", 0, 0, 0.5], ["Ir", "4d", 0, 0.5, 0.25]], "relaxed_in": "r²SCAN", "starting_structure": "a calculated one from the Alexandria database"}, "values": {"sites": {"W": {"Vzz_1e21_V_per_m2": -2.83, "asymmetry": 0.0}, "Cr": {"Vzz_1e21_V_per_m2": 0.6, "asymmetry": 0.0, "isotope": "53Cr", "quadrupole_coupling_size_MHz": 2.19, "highest_NQR_line_MHz": 1.1}, "Ir": {"Vzz_1e21_V_per_m2": 0.81, "asymmetry": 0.0, "Vzz_axis": "along c", "isotope": "191Ir", "quadrupole_coupling_size_MHz": 15.9, "highest_NQR_line_MHz": 7.94}}}, "ground_state": {"method": "r²SCAN", "program": "dft", "energy_above_hull_meV_per_atom": 34, "magnetic_order": "antiferromagnetic"}, "notes_on_the_results": {"notes": ["At Ir, a coarser mesh of k-points changes the gradient by 9%.", "By Löwdin's projections in the DFT code, Ir's d orbitals hold 7.89 electrons, and dxy + dx²−y² − (dxz + dyz)/2 − dz² is −0.01, with z along the axis of Vzz. These counts move charge from anions to cations, so they compare only between sites with like neighbours, and to about 0.03 electron. A positive imbalance makes Vzz more positive, but uneven p orbitals, which aren't counted, often outweigh it.", "The gradient at Ir is less sure than the known error says.", "At W and Cr, a coarser mesh of k-points may change the gradient by up to a quarter, or by 0.04 × 10²¹ V/m² where it is small."]}, "run_times": {"this_property": ["r²SCAN single point with electric field gradients (8 atoms, 3,388 k-points, spin-polarised): 89 s on 16 vCPUs (Intel Xeon).", "r²SCAN single point with electric field gradients on a coarser k-mesh as a check (8 atoms, 1,620 k-points, spin-polarised): 2.1 min on 4 vCPUs (Intel Xeon).", "r²SCAN single point (8 atoms, 810 k-points, spin-polarised): 41 s on 4 vCPUs (AMD EPYC).", "Together these used 35 vCPU-minutes."]}}